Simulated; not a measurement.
{"formula": "Ce2MgSi2", "space_group": "P4/mbm", "property": "a calculation that gave no result", "of": {"calculation": "a calculation under pressure"}, "method": {"name": "a calculation under pressure, for the crystal as relaxed in r²SCAN", "program": "The DFT code for the ground state"}, "notes": ["The remaining notes are on the crystal's structure and ground state.", "r²SCAN leaves the 4f electron of trivalent Ce at the Fermi level, which can make an insulator a metal. A partly filled 4f shell has several states in r²SCAN, and a calculation can end in one that is up to 0.1 eV per atom above the lowest.", "r²SCAN can give a metal moments that are too large, or that the real one lacks, and can choose the wrong order."], "caution": "The crystal's structure or ground state is in some doubt; see the notes after the results.", "structure": {"cell": {"a": 7.412, "c": 4.371}, "sites": [["Ce", "4g", 0.18, 0.68, 0], ["Mg", "2b", 0, 0, 0.5], ["Si", "4h", 0.3858, 0.8858, 0.5]], "relaxed_in": "r²SCAN", "starting_structure": "a calculated one from the Materials Project"}, "ground_state": {"method": "r²SCAN", "program": "dft", "energy_above_hull_meV_per_atom": 0, "magnetic_order": "ferrimagnetic", "kind_of_order_is_decided_in_this_method": false}, "notes_on_the_results": {"notes": ["A strained cell's calculation didn't finish.", "The remaining notes are on the crystal's structure and ground state.", "The magnetic order is undecided, since the lowest states are too close to rank with confidence."]}, "run_times": {"this_calculation": ["r²SCAN relaxation in a fixed cell, with its SCF unconverged, 4 runs (40 atoms, 100 k-points, spin-polarised): 26 to 55 min each on 16 vCPUs (AMD EPYC), summing to 2.3 h.", "r²SCAN relaxation in a fixed cell, 2 runs (40 atoms, 100 k-points, spin-polarised): 3.2 h (4 steps) and 3.3 h (6 steps) on 32 vCPUs (Intel Xeon).", "r²SCAN relaxation in a fixed cell (40 atoms, 100 k-points, spin-polarised, 4 steps): 58 min on 16 vCPUs (AMD EPYC).", "r²SCAN relaxation in a fixed cell, out of memory (40 atoms, 100 k-points, spin-polarised): 3 s on 32 vCPUs (AMD EPYC).", "Together these used 262 vCPU-hours."]}}